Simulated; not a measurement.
{"material": "amorphous Al₁O₁.₂₉N₀.₁₄ on monolayer MoTe₂", "family": "amorphous insulators on monolayer channels", "design": {"channel": "MoTe2", "host": "Al", "guest": null, "share": 0.5, "nitrogen": 0.1}, "what": "one periodic stack of amorphous Al₁O₁.₂₉N₀.₁₄ and monolayer MoTe₂, with two interfaces", "formula": "Al71Mo12H8N11O94Te24", "method": "A stack is periodic, with one perfect trigonal prismatic sheet of 12 formula units between the two faces of a film of the insulator. The film was melted and quenched alone by the learned potential PET-MAD, with every mass set to 25 u, and four hydrogens on each face, which extra anions balance (two H₂O in an oxide). Restraints kept it within 21 Å, the anions apart, and each hydrogen on an anion near its face. That potential, with D3's dispersion, laid the sheet on the film and set the stack's height. Then r²SCAN+rVV10 relaxed its atoms for up to about eight steps at Γ, and r²SCAN at one other k-point lined up the sheet and the film's middle by the potentials at their atoms. The insulator's edges are medians over 6 cells of the glass alone, which PET-MAD quenched and r²SCAN relaxed. They are from PBE0 with 1/ε∞ of exact exchange, in one snapshot of PET-MAD's zero-point and 300 K vibrations. The sheet is cut from the 2H crystal, as r²SCAN+rVV10 relaxes that. Its edges are the free sheet's in HSE06, each moved as spin–orbit coupling moves r²SCAN's. The code is our DFT code, but for the crystal, the spin–orbit shifts and the glass's ε∞, which are VASP's.", "check_against_measurements": {"summary": "This method failed its check, against 20 barriers for holes by photoemission on MoS₂ and WS₂ of one or more layers. A change of insulator was 1.31 eV off (root mean square), where 0.5 was allowed and predicting no change gives 1.28. The values were 1.0 eV off, and the worst, one each of TiO₂ and ZnO, 2.5 eV. Three changes of channel on silica were 0.95 eV off, against 0.57. Six conduction edges by internal photoemission were from 0.4 eV too low to 1.4 eV too high. These figures are from before hydrogen was tethered to the anions in the melt. The channel's gap, which the barrier for electrons subtracts, is unchecked, as are the density, the permittivity and the bonds.", "properties": {}}, "caveats": ["The barriers rest on the dipoles of the film's faces, which the potential and the assumed amount of hydrogen set, and the standard errors leave that out. The potential feels no long-range field, and nothing keeps a film unpolarised. So a stack's barriers are for the film's middle, between faces whose own can differ by 2 eV. An insulator that is grown on a sheet may meet it quite differently, and its screening of the sheet's gap isn't included.", "A stack has a gap if r²SCAN gives it over 0.3 eV at its one k-point. The others are averaged in, and the mean is unsound if they are the majority.", "By our own rule, a cell is partly crystallised if its cations' strongest Bragg peak is over half a perfect crystal's. Glassy ones have 0.15 to 0.4 of it, and some lie between.", "The hybrid's gaps of these glasses can miss those of real films by about 2 eV either way. Silica's is 9.9 eV against a measured 8.9 (Afanas'ev and Stesmans, 2000).", "The quick quench leaves defects in some films, such as molecules of water, or silicon with under four anions."], "this_stack": {"electron_barrier_ev": 1.116, "hole_barrier_ev": 3.989, "r2scan_gap_at_one_k_point_ev": 1.516}, "mean_of_all_stacks": {"electron_barrier_ev": 1.384, "hole_barrier_ev": 3.723, "percent_with_a_gap": 100.0}, "partly_crystallised": false, "strongest_bragg_peak_of_the_cations": 0.182, "closest_pair_across_without_hydrogen": {"atoms": "Te–O", "angstrom": 3.02}, "hydrogens_on_no_anion": 0, "quench_ps": 14.1, "structure_from_learned_potential": {"lattice_angstrom": [[12.271, 0.0, 0.0], [-6.135, 10.627, 0.0], [0.0, 0.0, 25.281]], "sites_fractional": [["Mo", 0.1545, 0.6656, 0.0778], ["Te", 0.8223, 0.3325, 0.0078], ["Te", 0.8252, 0.3337, 0.1502], ["Mo", 0.3228, 0.999, 0.0798], ["Te", 0.9883, 0.6646, 0.0066], ["Te", 0.9891, 0.6642, 0.1502], ["Mo", 0.1563, 0.1643, 0.0788], ["Te", 0.8232, 0.83, 0.0085], ["Te", 0.8225, 0.8307, 0.1502], ["Mo", 0.3225, 0.4993, 0.0776], ["Te", 0.9893, 0.164, 0.008], ["Te", 0.9899, 0.1664, 0.1489], ["Mo", 0.4893, 0.8318, 0.0795], ["Te", 0.1553, 0.4991, 0.0063], ["Te", 0.1556, 0.5003, 0.1479], ["Mo", 0.4918, 0.3328, 0.0783], ["Te", 0.1565, 0.997, 0.0081], ["Te", 0.1556, 0.9989, 0.1508], ["Mo", 0.6549, 0.6641, 0.0789], ["Te", 0.3234, 0.3312, 0.0075], ["Te", 0.3248, 0.3327, 0.1482], ["Mo", 0.823, 0.9978, 0.0793], ["Te", 0.4899, 0.6668, 0.007], ["Te", 0.488, 0.6634, 0.1497], ["Mo", 0.6578, 0.1663, 0.08], ["Te", 0.3219, 0.8318, 0.0082], ["Te", 0.3212, 0.8305, 0.1498], ["Mo", 0.8229, 0.4993, 0.0788], ["Te", 0.4909, 0.1639, 0.0089], ["Te", 0.4906, 0.167, 0.1503], ["Mo", 0.9902, 0.8311, 0.0794], ["Te", 0.6568, 0.4992, 0.0073], ["Te", 0.6562, 0.4987, 0.1499], ["Mo", 0.9896, 0.3326, 0.078], ["Te", 0.6561, 0.9995, 0.0091], ["Te", 0.6571, 0.9985, 0.1505], ["Al", 0.3354, 0.0844, 0.8417], ["O", 0.4931, 0.5059, 0.68], ["O", 0.795, 0.4733, 0.2551], ["O", 0.7185, 0.4278, 0.4632], ["Al", 0.8134, 0.5947, 0.848], ["Al", 0.4895, 0.3889, 0.5469], ["Al", 0.0118, 0.6479, 0.3939], ["Al", 0.1828, 0.5286, 0.6209], ["Al", 0.8201, 0.984, 0.5061], ["O", 0.3965, 0.4108, 0.3384], ["Al", 0.2664, 0.2438, 0.3577], ["O", 0.2693, 0.2647, 0.6927], ["Al", 0.5532, 0.4819, 0.3548], ["O", 0.0105, 0.9638, 0.859], ["O", 0.8529, 0.1582, 0.5971], ["Al", 0.2869, 0.4647, 0.3531], ["O", 0.5283, 0.8958, 0.7364], ["Al", 0.5743, 0.934, 0.3471], ["N", 0.6268, 0.1415, 0.6771], ["O", 0.437, 0.0376, 0.8003], ["Al", 0.1323, 0.9726, 0.4235], ["O", 0.351, 0.2649, 0.4201], ["Al", 0.2951, 0.7172, 0.3485], ["N", 0.3481, 0.9877, 0.701], ["O", 0.1892, 0.6726, 0.8734], ["O", 0.3058, 0.5967, 0.3226], ["Al", 0.9213, 0.6945, 0.6543], ["O", 0.3035, 0.9648, 0.5848], ["O", 0.8934, 0.1949, 0.7909], ["Al", 0.0609, 0.5746, 0.8336], ["O", 0.2988, 0.7706, 0.7818], ["N", 0.4778, 0.9335, 0.8824], ["O", 0.7659, 0.0173, 0.6906], ["Al", 0.0399, 0.3228, 0.8167], ["O", 0.4887, 0.6958, 0.4728], ["Al", 0.3816, 0.1479, 0.4571], ["Al", 0.4703, 0.5412, 0.7439], ["N", 0.7643, 0.9067, 0.5735], ["O", 0.9349, 0.3514, 0.5151], ["O", 0.1693, 0.3438, 0.2387], ["Al", 0.9744, 0.4862, 0.7057], ["Al", 0.3229, 0.6185, 0.459], ["Al", 0.741, 0.7454, 0.5711], ["Al", 0.2248, 0.0112, 0.738], ["O", 0.5604, 0.9624, 0.4218], ["O", 0.9488, 0.411, 0.8472], ["N", 0.432, 0.2301, 0.5217], ["O", 0.0872, 0.5649, 0.5819], ["N", 0.8196, 0.861, 0.3233], ["O", 0.9816, 0.6833, 0.8492], ["Al", 0.5279, 0.7636, 0.7653], ["O", 0.8232, 0.9299, 0.7795], ["Al", 0.9371, 0.374, 0.4428], ["O", 0.255, 0.1681, 0.2946], ["Al", 0.2361, 0.6062, 0.7513], ["Al", 0.3469, 0.8897, 0.5332], ["O", 0.5338, 0.3062, 0.7151], ["O", 0.4128, 0.4011, 0.6004], ["O", 0.6632, 0.596, 0.3091], ["O", 0.1425, 0.4832, 0.7959], ["Al", 0.848, 0.0171, 0.3194], ["O", 0.0395, 0.3071, 0.445], ["O", 0.2098, 0.0537, 0.4811], ["O", 0.7357, 0.1934, 0.887], ["O", 0.0521, 0.8106, 0.4064], ["O", 0.3885, 0.6263, 0.7419], ["Al", 0.7976, 0.2222, 0.5472], ["O", 0.6181, 0.6861, 0.7482], ["O", 0.5446, 0.2136, 0.4354], ["Al", 0.3426, 0.1279, 0.5757], ["O", 0.3398, 0.5963, 0.6138], ["Al", 0.0579, 0.2677, 0.2884], ["Al", 0.3993, 0.919, 0.7526], ["Al", 0.6045, 0.903, 0.8623], ["O", 0.4784, 0.171, 0.8794], ["O", 0.3266, 0.7415, 0.4193], ["O", 0.9218, 0.5803, 0.5332], ["O", 0.2148, 0.7622, 0.5111], ["Al", 0.7735, 0.2825, 0.6672], ["Al", 0.8271, 0.2092, 0.347], ["Al", 0.4881, 0.1508, 0.6852], ["O", 0.9835, 0.0617, 0.4999], ["Al", 0.4344, 0.3407, 0.667], ["Al", 0.8388, 0.0214, 0.6283], ["Al", 0.3828, 0.914, 0.4142], ["O", 0.8051, 0.3368, 0.5989], ["Al", 0.7623, 0.5226, 0.3133], ["O", 0.7959, 0.73, 0.8339], ["Al", 0.4522, 0.5567, 0.6204], ["N", 0.8057, 0.2989, 0.3971], ["O", 0.921, 0.552, 0.6519], ["Al", 0.6828, 0.336, 0.404], ["O", 0.6754, 0.0335, 0.8129], ["O", 0.6469, 0.4262, 0.5539], ["O", 0.0312, 0.6011, 0.7601], ["O", 0.5026, 0.8951, 0.5302], ["Al", 0.793, 0.0474, 0.7611], ["O", 0.1364, 0.241, 0.7985], ["O", 0.3192, 0.4916, 0.4227], ["O", 0.8902, 0.1157, 0.3765], ["O", 0.4093, 0.9993, 0.4774], ["O", 0.0894, 0.7778, 0.6689], ["Al", 0.0448, 0.1956, 0.4004], ["N", 0.1535, 0.3077, 0.3499], ["O", 0.1942, 0.5312, 0.5007], ["O", 0.0223, 0.5501, 0.4432], ["O", 0.6112, 0.6095, 0.4028], ["Al", 0.5938, 0.6308, 0.4713], ["O", 0.9936, 0.0956, 0.282], ["O", 0.1003, 0.9088, 0.2963], ["O", 0.4061, 0.4119, 0.7822], ["Al", 0.6846, 0.7284, 0.3489], ["Al", 0.0932, 0.6079, 0.512], ["O", 0.8398, 0.7194, 0.6079], ["O", 0.413, 0.8829, 0.3405], ["O", 0.8815, 0.7135, 0.7203], ["O", 0.5892, 0.8022, 0.3655], ["O", 0.7537, 0.083, 0.5002], ["O", 0.1598, 0.0133, 0.674], ["Al", 0.5907, 0.042, 0.4901], ["Al", 0.6723, 0.3744, 0.7578], ["O", 0.7668, 0.4667, 0.888], ["O", 0.0002, 0.2072, 0.8761], ["O", 0.8004, 0.391, 0.7198], ["O", 0.2788, 0.9718, 0.3917], ["Al", 0.1578, 0.1429, 0.6491], ["O", 0.6405, 0.1829, 0.5279], ["Al", 0.0925, 0.1368, 0.855], ["N", 0.7722, 0.9624, 0.8864], ["Al", 0.0927, 0.0418, 0.31], ["O", 0.1482, 0.5487, 0.6888], ["Al", 0.0779, 0.8559, 0.8438], ["O", 0.1491, 0.7125, 0.3466], ["O", 0.7241, 0.8567, 0.4631], ["Al", 0.0998, 0.3639, 0.5136], ["O", 0.0067, 0.1265, 0.6484], ["O", 0.5368, 0.876, 0.6322], ["O", 0.2901, 0.1395, 0.7822], ["Al", 0.6066, 0.9873, 0.679], ["Al", 0.9227, 0.4937, 0.5891], ["Al", 0.845, 0.8912, 0.8426], ["O", 0.2058, 0.2956, 0.5027], ["O", 0.8759, 0.5845, 0.3601], ["O", 0.5747, 0.6803, 0.5829], ["O", 0.6318, 0.396, 0.3523], ["O", 0.7234, 0.5284, 0.7856], ["N", 0.1131, 0.0847, 0.3828], ["Al", 0.8291, 0.1315, 0.8604], ["Al", 0.2765, 0.2739, 0.7661], ["O", 0.7106, 0.0478, 0.3174], ["O", 0.4779, 0.4755, 0.4933], ["O", 0.238, 0.9254, 0.8685], ["O", 0.9234, 0.2786, 0.2931], ["O", 0.6669, 0.2763, 0.8104], ["N", 0.1159, 0.883, 0.7757], ["O", 0.1966, 0.1309, 0.5818], ["O", 0.9417, 0.3298, 0.679], ["Al", 0.6031, 0.2921, 0.5037], ["O", 0.7284, 0.6608, 0.5097], ["Al", 0.7707, 0.5419, 0.514], ["O", 0.1116, 0.366, 0.5906], ["Al", 0.2259, 0.9178, 0.6491], ["O", 0.4205, 0.2009, 0.6342], ["Al", 0.5799, 0.8349, 0.5763], ["Al", 0.0384, 0.7443, 0.7401], ["Al", 0.5869, 0.8312, 0.4352], ["Al", 0.7558, 0.6845, 0.7644], ["Al", 0.3068, 0.8209, 0.8561], ["Al", 0.1393, 0.1304, 0.5169], ["O", 0.2432, 0.1591, 0.8785], ["Al", 0.3355, 0.3765, 0.4596], ["Al", 0.1552, 0.8586, 0.3461], ["Al", 0.7867, 0.3474, 0.8618], ["Al", 0.992, 0.2616, 0.6318], ["Al", 0.5805, 0.113, 0.8416], ["O", 0.5379, 0.7619, 0.832], ["H", 0.872, 0.8379, 0.2997], ["H", 0.8502, 0.439, 0.2589], ["H", 0.2274, 0.4318, 0.2444], ["H", 0.2733, 0.2237, 0.2646], ["H", 0.7919, 0.9595, 0.9252], ["H", 0.471, 0.9512, 0.9213], ["H", 0.2675, 0.1831, 0.9148], ["H", 0.5183, 0.2608, 0.8839]]}, "structure_after_r2scan": {"lattice_angstrom": [[12.271, 0.0, 0.0], [-6.135, 10.627, 0.0], [0.0, 0.0, 25.281]], "sites_fractional": [["Mo", 0.1558, 0.6731, 0.0795], ["Te", 0.8258, 0.3411, 0.01], ["Te", 0.8285, 0.3414, 0.1508], ["Mo", 0.3265, 0.0087, 0.0818], ["Te", 0.9912, 0.6738, 0.008], ["Te", 0.9922, 0.6725, 0.1528], ["Mo", 0.1579, 0.171, 0.0809], ["Te", 0.8258, 0.8373, 0.0111], ["Te", 0.8254, 0.8383, 0.152], ["Mo", 0.3259, 0.5088, 0.08], ["Te", 0.9919, 0.1711, 0.0097], ["Te", 0.9911, 0.1732, 0.1507], ["Mo", 0.4924, 0.8384, 0.0816], ["Te", 0.1591, 0.5076, 0.0078], ["Te", 0.1585, 0.5098, 0.1499], ["Mo", 0.4969, 0.3402, 0.0801], ["Te", 0.1597, 0.0055, 0.0101], ["Te", 0.1588, 0.0069, 0.153], ["Mo", 0.6558, 0.6707, 0.0811], ["Te", 0.3265, 0.3389, 0.0102], ["Te", 0.3295, 0.3403, 0.1498], ["Mo", 0.8247, 0.0055, 0.081], ["Te", 0.4926, 0.6745, 0.009], ["Te", 0.4907, 0.6715, 0.1528], ["Mo", 0.6593, 0.1726, 0.0815], ["Te", 0.3252, 0.8408, 0.0109], ["Te", 0.3235, 0.8384, 0.1518], ["Mo", 0.8264, 0.5097, 0.0805], ["Te", 0.4941, 0.1722, 0.0102], ["Te", 0.4945, 0.1748, 0.1529], ["Mo", 0.9944, 0.8388, 0.0813], ["Te", 0.6597, 0.5078, 0.0088], ["Te", 0.6594, 0.5065, 0.1523], ["Mo", 0.9945, 0.3406, 0.0796], ["Te", 0.6579, 0.0059, 0.011], ["Te", 0.6592, 0.0058, 0.1529], ["Al", 0.3357, 0.0847, 0.8414], ["O", 0.4934, 0.5056, 0.6792], ["O", 0.7942, 0.4671, 0.257], ["O", 0.7169, 0.4248, 0.4633], ["Al", 0.8123, 0.5942, 0.8474], ["Al", 0.4886, 0.3884, 0.5466], ["Al", 0.0108, 0.6466, 0.3944], ["Al", 0.1817, 0.5261, 0.6208], ["Al", 0.8187, 0.9814, 0.5057], ["O", 0.3968, 0.4093, 0.3382], ["Al", 0.2662, 0.2424, 0.3572], ["O", 0.2684, 0.2644, 0.6922], ["Al", 0.5532, 0.4803, 0.3547], ["O", 0.0107, 0.9638, 0.8586], ["O", 0.8519, 0.1559, 0.5965], ["Al", 0.2875, 0.4635, 0.3519], ["O", 0.528, 0.8946, 0.7355], ["Al", 0.5725, 0.9317, 0.346], ["N", 0.6258, 0.1392, 0.6754], ["O", 0.4372, 0.0367, 0.7999], ["Al", 0.1315, 0.9716, 0.4227], ["O", 0.3505, 0.2633, 0.4196], ["Al", 0.2934, 0.7153, 0.3476], ["N", 0.348, 0.9861, 0.7005], ["O", 0.1884, 0.6719, 0.8721], ["O", 0.3054, 0.5956, 0.322], ["Al", 0.9221, 0.6938, 0.654], ["O", 0.3029, 0.9639, 0.5843], ["O", 0.8934, 0.1942, 0.7904], ["Al", 0.0591, 0.574, 0.8333], ["O", 0.2993, 0.7688, 0.781], ["N", 0.478, 0.9328, 0.8821], ["O", 0.7656, 0.0158, 0.6902], ["Al", 0.0391, 0.3224, 0.8168], ["O", 0.4869, 0.6942, 0.4725], ["Al", 0.3806, 0.1467, 0.4568], ["Al", 0.4711, 0.5407, 0.7434], ["N", 0.7629, 0.9042, 0.5732], ["O", 0.9343, 0.3483, 0.5146], ["O", 0.1671, 0.3464, 0.2382], ["Al", 0.9736, 0.4845, 0.7057], ["Al", 0.3215, 0.6167, 0.4583], ["Al", 0.7409, 0.7432, 0.5707], ["Al", 0.2247, 0.0105, 0.7377], ["O", 0.5587, 0.9599, 0.4213], ["O", 0.9477, 0.4101, 0.8463], ["N", 0.4309, 0.2292, 0.5214], ["O", 0.0854, 0.5605, 0.5815], ["N", 0.8193, 0.8597, 0.3229], ["O", 0.9809, 0.6831, 0.8475], ["Al", 0.5269, 0.7625, 0.7646], ["O", 0.8242, 0.9301, 0.7791], ["Al", 0.9362, 0.371, 0.4424], ["O", 0.257, 0.1628, 0.296], ["Al", 0.2362, 0.6052, 0.7513], ["Al", 0.3464, 0.8882, 0.5326], ["O", 0.5341, 0.3059, 0.7144], ["O", 0.4109, 0.3994, 0.5999], ["O", 0.6632, 0.5942, 0.3092], ["O", 0.1417, 0.4814, 0.7951], ["Al", 0.8473, 0.0159, 0.3183], ["O", 0.039, 0.3043, 0.4444], ["O", 0.2092, 0.0521, 0.4804], ["O", 0.7343, 0.192, 0.8862], ["O", 0.0518, 0.8092, 0.4066], ["O", 0.3881, 0.6243, 0.7414], ["Al", 0.7968, 0.2201, 0.5467], ["O", 0.6182, 0.6862, 0.7471], ["O", 0.543, 0.2108, 0.4353], ["Al", 0.342, 0.1271, 0.5756], ["O", 0.3387, 0.5952, 0.613], ["Al", 0.0577, 0.2671, 0.2875], ["Al", 0.3994, 0.918, 0.7524], ["Al", 0.6041, 0.9014, 0.8623], ["O", 0.4787, 0.1701, 0.8784], ["O", 0.3243, 0.7392, 0.4187], ["O", 0.9208, 0.5773, 0.5327], ["O", 0.2141, 0.7595, 0.5115], ["Al", 0.7724, 0.2812, 0.6665], ["Al", 0.825, 0.2062, 0.3469], ["Al", 0.4876, 0.1497, 0.6848], ["O", 0.9822, 0.0589, 0.501], ["Al", 0.4339, 0.3399, 0.6669], ["Al", 0.8378, 0.0191, 0.6278], ["Al", 0.3805, 0.9116, 0.4135], ["O", 0.8039, 0.335, 0.5982], ["Al", 0.7621, 0.5209, 0.3138], ["O", 0.7947, 0.7293, 0.8334], ["Al", 0.4509, 0.5553, 0.6198], ["N", 0.8042, 0.2954, 0.3974], ["O", 0.9206, 0.5506, 0.6517], ["Al", 0.6821, 0.3335, 0.4042], ["O", 0.6753, 0.0325, 0.8125], ["O", 0.6456, 0.4249, 0.5537], ["O", 0.0294, 0.5996, 0.7596], ["O", 0.5026, 0.8947, 0.53], ["Al", 0.7925, 0.0469, 0.7608], ["O", 0.137, 0.2408, 0.7986], ["O", 0.3183, 0.4904, 0.4219], ["O", 0.8891, 0.1128, 0.376], ["O", 0.4073, 0.9967, 0.4768], ["O", 0.0895, 0.7767, 0.6688], ["Al", 0.0443, 0.1938, 0.3991], ["N", 0.154, 0.3063, 0.3493], ["O", 0.1936, 0.5286, 0.5002], ["O", 0.0221, 0.5476, 0.4431], ["O", 0.6106, 0.6092, 0.4026], ["Al", 0.5941, 0.6311, 0.4711], ["O", 0.9937, 0.0947, 0.282], ["O", 0.0954, 0.9048, 0.2964], ["O", 0.407, 0.4108, 0.7811], ["Al", 0.6837, 0.7266, 0.3482], ["Al", 0.0925, 0.6049, 0.5119], ["O", 0.8418, 0.7189, 0.6068], ["O", 0.4114, 0.881, 0.3402], ["O", 0.881, 0.713, 0.7197], ["O", 0.5882, 0.8006, 0.365], ["O", 0.7523, 0.0802, 0.4997], ["O", 0.1613, 0.0131, 0.6731], ["Al", 0.5897, 0.0407, 0.4894], ["Al", 0.672, 0.3736, 0.7577], ["O", 0.7648, 0.4655, 0.8868], ["O", 0.9997, 0.2072, 0.8757], ["O", 0.7994, 0.3893, 0.7192], ["O", 0.2773, 0.9697, 0.3908], ["Al", 0.1576, 0.1419, 0.6486], ["O", 0.6395, 0.181, 0.5275], ["Al", 0.0924, 0.137, 0.8553], ["N", 0.7715, 0.9614, 0.886], ["Al", 0.0915, 0.0397, 0.3092], ["O", 0.1479, 0.5468, 0.6886], ["Al", 0.0784, 0.8563, 0.8437], ["O", 0.1469, 0.7097, 0.3466], ["O", 0.7213, 0.8522, 0.4633], ["Al", 0.0998, 0.3614, 0.5129], ["O", 0.0059, 0.1241, 0.6476], ["O", 0.5369, 0.8718, 0.632], ["O", 0.2917, 0.1395, 0.7813], ["Al", 0.6058, 0.985, 0.678], ["Al", 0.9216, 0.4918, 0.589], ["Al", 0.8452, 0.891, 0.8424], ["O", 0.2062, 0.2938, 0.5019], ["O", 0.8739, 0.5846, 0.3615], ["O", 0.5739, 0.6775, 0.5816], ["O", 0.6311, 0.3939, 0.3528], ["O", 0.7231, 0.5283, 0.7845], ["N", 0.1124, 0.0839, 0.3822], ["Al", 0.8286, 0.1304, 0.8605], ["Al", 0.2763, 0.273, 0.7661], ["O", 0.709, 0.046, 0.317], ["O", 0.4781, 0.4744, 0.4925], ["O", 0.2382, 0.9253, 0.8676], ["O", 0.9233, 0.277, 0.2941], ["O", 0.6671, 0.2749, 0.8097], ["N", 0.1146, 0.8834, 0.7752], ["O", 0.196, 0.1294, 0.5813], ["O", 0.9411, 0.3288, 0.6778], ["Al", 0.6015, 0.2901, 0.5038], ["O", 0.728, 0.6587, 0.5093], ["Al", 0.77, 0.5399, 0.5136], ["O", 0.1113, 0.3634, 0.5899], ["Al", 0.2257, 0.9162, 0.6488], ["O", 0.4194, 0.2, 0.634], ["Al", 0.5788, 0.8326, 0.5755], ["Al", 0.0373, 0.7434, 0.7405], ["Al", 0.5855, 0.8292, 0.4345], ["Al", 0.7558, 0.685, 0.764], ["Al", 0.3067, 0.8206, 0.8566], ["Al", 0.1388, 0.1287, 0.5166], ["O", 0.244, 0.1597, 0.8777], ["Al", 0.3358, 0.376, 0.4586], ["Al", 0.1533, 0.8558, 0.3453], ["Al", 0.7858, 0.3463, 0.8617], ["Al", 0.9912, 0.2592, 0.6312], ["Al", 0.5807, 0.1122, 0.8416], ["O", 0.5379, 0.7616, 0.831], ["H", 0.8687, 0.8353, 0.2981], ["H", 0.8498, 0.4332, 0.2602], ["H", 0.2228, 0.4351, 0.2434], ["H", 0.2885, 0.2132, 0.2642], ["H", 0.7911, 0.9577, 0.9249], ["H", 0.4713, 0.9495, 0.9211], ["H", 0.2666, 0.1802, 0.9145], ["H", 0.5168, 0.258, 0.8873]]}, "definitions": "The barrier for holes is the channel's valence edge less the insulator's, and that for electrons is the insulator's conduction edge less the channel's. By our own rule, the glass's valence edge passes over one filled level for every 20 anions, which in oxides usually puts it 0.2 to 0.7 eV under the highest, and with nitrogen can put it further. Its conduction edge passes over up to as many empty levels that are spread over fewer than ten atoms.", "run_times": ["r²SCAN and HSE06 on the channel in our DFT code, 2 runs (3 to 12 atoms): 17 to 235 s each on 16 vCPUs (AMD EPYC, Intel Xeon).", "melt, quench and vibrations of the glass with PET-MAD, 6 runs (124 atoms): 1,336 to 3,092 s each on 4 vCPUs (AMD EPYC, Intel Xeon).", "r²SCAN relaxation of the glass in our DFT code, 6 runs (124 atoms): 96 to 401 s each on 16 vCPUs (AMD EPYC, Intel Xeon).", "levels of the glass in our DFT code, once with HSE06 and twice with dielectric-dependent PBE0, 6 runs (124 atoms): 102 to 258 s each on 16 vCPUs (AMD EPYC, Intel Xeon).", "melt and quench of the film with PET-MAD, 16 runs (184 atoms): 1,417 to 3,741 s each on 4 vCPUs (AMD EPYC, Intel Xeon).", "relaxation of the sheet on the film with PET-MAD and D3, 16 runs (220 atoms): 373 to 1,086 s each on 4 vCPUs (AMD EPYC, Intel Xeon).", "r²SCAN+rVV10 relaxation of the stack in our DFT code, 16 runs (220 atoms): 95 to 338 s each on 16 vCPUs (AMD EPYC, Intel Xeon)."]}